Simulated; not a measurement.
{"title": "On bare amorphous Al₂O₃, Hacac hands one acac to one Al atom, while the rest of it bonds to an O atom", "sort": "barrier of a ligand's transfer to an oxide", "process": "A model of a step in thermal atomic layer etching. Materials and reagents are varied systematically, so this pair needn't be a known or workable etch.", "equation": "O* + Hacac → O–H* + acac*", "notation": "A star marks what is bound to the surface. Each gas is the one written molecule, though some would condense or form dimers, as those of Al and Ga do strongly. acac is acetylacetonate.", "surface": "bare amorphous Al₂O₃. The reacting atom is one of the top Al atoms, chosen for its low coordination. It starts with 3 O as neighbours. Only paths that hand the ligand to that atom were searched.", "series": [{"series": "On oxides, Hacac hands one acac to a metal atom, while the rest of it bonds to an O atom", "what_changes": "the surface", "here": "bare amorphous Al₂O₃"}, {"series": "On bare amorphous Al₂O₃, HL hands one L to one Al atom, while the rest of it bonds to an O atom", "what_changes": "the ligand L", "here": "acac"}], "method": {"slab": "The slab was cut from a glass that the learned potential PET-MAD-S 1.6 quenched from the melt, and that r²SCAN+rVV10 relaxed to zero stress. Its lower part is held, and carries three split water molecules. That potential placed the water, and annealed the slab, and r²SCAN+rVV10 then chose among several forms. For this record DFT relaxed all but the 52 held atoms of the slab's 99 (Al₃₆H₆O₅₇), in a periodic cell of 10.36 by 10.70 Å at 90° (1.11 nm²) that is 27.5 Å high.", "dft": "Plane-wave PAW DFT, with a cutoff of 540 eV (around which the plane waves fade out), the Γ point alone, Gaussian smearing of 0.02 eV and a dipole correction. Each gas is one molecule in a box, at the same cutoff. Structures were converged on r²SCAN+rVV10's own forces, to 0.03 eV/Å unless a doubt says otherwise, by our optimiser, in which a learned potential only chooses the next point. Each energy is then a single point with a search for lower electronic states, magnetic ones included. The values in HSE06-D3(BJ), rev-vdW-DF2, RPBE and ωB97M-V are such single points on r²SCAN+rVV10's structures, and not those methods' own minima or saddles. RPBE has no dispersion term, so can put a state that dispersion binds, as it does a large adsorbed molecule, far too high.", "search": "Paths were searched with the potential PET-MAD (PET-MAD-S 1.6, learned from r²SCAN without spin), with D3(BJ) added. From 16 choices of reacting atoms it relaxed 288 poses with the bonds half made, tried to climb from 35 of them to saddles, and drove the bonds from 20 other starts, and found 12 paths, repeats included. The choices were of these sorts: H goes to a bridging O of the same Al atom; H goes to a bridging O that isn't bonded to that Al atom. One of the lowest paths was then tried in DFT. A lower path, or another reaction altogether, may exist. Any barrier between the gas and the path's start wasn't searched for in DFT.", "zero_point_terms": "They are harmonic, from the vibrations of 20 atoms at and around the reacting bonds, with all the others held."}, "known_errors": ["This sort of step hasn't been checked against measurements on surfaces.", "A search with twice the effort and another seed led DFT to a highest saddle or a product over 0.1 eV lower in 8 of 28 repeated cases (by up to 1.19 eV), and to another sort of outcome in 3. On bare oxides alone, it found a lower one in 4 of 7. A finer k-mesh changed 14 cases' energies by 0.003 eV on average (0.4% of their mean size), and by at most 0.01.", "Molecules and crystals passed our check of the changes between like cases, against measured or tabulated enthalpies, which include the vibrations that these energies lack. r²SCAN+rVV10's mean errors, with their shares of the enthalpies' mean size, were 0.17 eV (5%) for 19 sublimations of halides, 0.10 eV (9%) for 13 gaseous dimers and adducts, 0.31 eV (33%) for 9 gas reactions that each exchange two to four F for Cl (half of it from InF₃ alone) and 0.33 eV (35%) for 4 reactions that form gaseous acetylacetonates. In the first two groups its values mostly lie above the enthalpies. On r²SCAN+rVV10's structures the four shares were 4, 8, 50 and 52% in HSE06-D3(BJ); 11, 10, 39 and 46% in rev-vdW-DF2; 43, 42, 41 and 53% in RPBE; 4, 5, 35 and 24% in ωB97M-V.", "Energies are electronic ones, extrapolated to no smearing, with no zero-point, thermal or entropy terms and no spin–orbit coupling. They hold for this slab and coverage, and the slab's size wasn't varied for this case."], "doubts": ["This is one patch of 1.1 nm² of one glass, whose sites differ from each other and from other patches'."], "reacting_bonds": {"site_and_mechanism": "H goes to a bridging O of the same Al atom", "bonds_to_form": ["O101–Al88", "H100–O71"], "bonds_to_break": ["H100–O107"], "bonds_free_to_break_or_stay": ["O71–Al88"]}, "outcome": "No barrier was found along this path. DFT followed it downhill to the reacted state. It starts 0.26 eV below the reactants apart, with the gas's nearest atom 2.6 Å from one of the surface's. The gas can also stay whole, as the adsorbed complex, and the barrier from that is unknown.", "values": [{"quantity": "barrier from the path's start to its end", "definition": "No saddle was found, in r²SCAN+rVV10. The other methods didn't test that.", "eV": {"r²SCAN+rVV10": 0.0}}, {"quantity": "adsorption energy", "definition": "The energy of the adsorbed complex less that of the reactants apart. It's negative where the gas binds, before it reacts. Only places near the reacting sites were searched.", "eV": {"r²SCAN+rVV10": -1.84, "HSE06-D3(BJ)": -1.78, "rev-vdW-DF2": -1.75, "RPBE": -0.71, "ωB97M-V": -1.95}, "agreement": "The slab's 4 methods with dispersion agree on the sign, and span 0.20 eV, or 11% of r²SCAN+rVV10's value. RPBE, without dispersion, has the same sign as r²SCAN+rVV10.", "zero_point_term_to_add_eV": {"r²SCAN+rVV10": 0.07}}, {"quantity": "reaction energy", "definition": "The energy of the path's end less that of the reactants apart. It's negative where the step releases energy. The product is the minimum in which this path ends, and may not be the lowest.", "eV": {"r²SCAN+rVV10": -2.78, "HSE06-D3(BJ)": -2.76, "rev-vdW-DF2": -2.48, "RPBE": -1.51, "ωB97M-V": -2.82}, "agreement": "The slab's 4 methods with dispersion agree on the sign, and span 0.34 eV, or 12% of r²SCAN+rVV10's value. RPBE, without dispersion, has the same sign as r²SCAN+rVV10.", "zero_point_term_to_add_eV": {"r²SCAN+rVV10": 0.08}}, {"quantity": "reaction energy once the surface has settled", "definition": "The same equation's energy, with the surface after in the lowest form that a separate search found for the ligand on that atom. It was relaxed by DFT, at a cutoff of 570 eV throughout, and no path to it was calculated. This record's doubts don't cover that form. The surface's own O may have changed sites or bonds in it.", "eV": {"r²SCAN+rVV10": -3.17, "rev-vdW-DF2": -2.98, "RPBE": -2.13, "HSE06-D3(BJ)": -3.08, "ωB97M-V": -3.22}, "agreement": "The slab's 4 methods with dispersion agree on the sign, and span 0.24 eV, or 8% of r²SCAN+rVV10's value. RPBE, without dispersion, has the same sign as r²SCAN+rVV10."}], "states": {"about": "All of these are r²SCAN+rVV10's, unless a key names another method. An atom's number is its place in the cell, and a bonded neighbour is any atom within about 1.3 times the sum of the covalent radii, which at a saddle can be a mere contact. Energies count from the surface before the step, with any arriving gas far away. A slab's gap and edges are those of the whole thin slab at its k-points, surface states and underside included, so they aren't the material's own. Where a molecule has no bound empty level, its LUMO is a state of its box. The dipole is the whole cell's, and is positive where its positive end is on top.", "in_order": [{"state": "the surface before the step", "is": "a minimum", "lengths_Å": {"O71–Al88": 1.67}, "bonded_neighbours_Å": {"O71": "Al88 1.67, Al89 1.77", "Al88": "O71 1.67, O82 1.67, O61 1.76"}, "bader_charges_e": {"O71": -1.68, "Al88": 2.54}, "gap_eV": {"r²SCAN+rVV10": 4.33, "HSE06-D3(BJ)": 5.39}, "band_edges_from_the_vacuum_eV": {"r²SCAN+rVV10": {"highest_filled": -7.2, "lowest_empty": -2.87}, "HSE06-D3(BJ)": {"highest_filled": -8.03, "lowest_empty": -2.64}}, "dipole_e_Å": -0.65}, {"state": "the arriving gas", "is": "a molecule of C₅H₈O₂", "lengths_Å": {"H100–O107": 1.03}, "bonded_neighbours_Å": {"H100": "O107 1.03", "O101": "C102 1.25", "O107": "H100 1.03, C105 1.31"}, "bader_charges_e": {"H100": 0.64, "O101": -1.2, "O107": -1.2}, "homo_lumo_gap_eV": {"r²SCAN+rVV10": 4.08, "HSE06-D3(BJ)": 4.96}}, {"state": "the adsorbed complex", "is": "a minimum off the path, the lowest that was found with the gas whole, which may lie at another site", "energy_eV": -1.84, "lengths_Å": {"H100–O107": 0.99, "O101–Al75": 1.82, "C102–Al75": 2.8}, "bonded_neighbours_Å": {"Al75": "O77 1.70, O90 1.71, O79 1.79, O101 1.82", "H100": "O107 0.99", "O101": "C102 1.31, Al75 1.82", "C102": "O101 1.31, C104 1.39, C103 1.48", "O107": "H100 0.99, C105 1.31"}, "bader_charges_e": {"Al75": 2.58, "H100": 0.65, "O101": -1.37, "C102": 0.72, "O107": -1.18, "sum over the atoms from the gas": 0.01}, "gap_eV": {"r²SCAN+rVV10": 2.85, "HSE06-D3(BJ)": 4.01}, "dipole_e_Å": 0.15, "other_bonds_since_the_reactants": "Al75–O101 formed, and O67–Al75 parted"}, {"state": "the path's start", "is": "no minimum, but the point from which DFT's free relaxation began, as the potential's search placed it", "energy_eV": -0.26, "lengths_Å": {"O101–Al88": 3.41, "H100–O71": 2.64, "H100–O107": 1.01, "O71–Al88": 1.67}}, {"state": "the path's end", "is": "a minimum", "energy_eV": -2.78, "lengths_Å": {"O101–Al88": 1.84, "H100–O71": 0.96, "H100–O107": 2.11, "O71–Al88": 1.84}, "bonded_neighbours_Å": {"O71": "H100 0.96, Al88 1.84, Al89 1.87", "Al88": "O82 1.76, O101 1.84, O71 1.84, O61 1.87, O107 1.93", "H100": "O71 0.96", "O101": "C102 1.29, Al88 1.84", "O107": "C105 1.27, Al88 1.93"}, "bader_charges_e": {"O71": -1.47, "Al88": 2.6, "H100": 0.61, "O101": -1.36, "O107": -1.33, "sum over the atoms from the gas": -0.27}, "gap_eV": {"r²SCAN+rVV10": 3.67, "HSE06-D3(BJ)": 4.7}, "dipole_e_Å": 0.23, "other_bonds_since_the_reactants": "Al58–O82 and Al88–O107 formed"}]}, "structures": {"about": "Positions in Å of the reacting groups and the atoms that hold them, with the vacuum along +z. The minima and saddles are r²SCAN+rVV10's. The slab is periodic in its plane, so two bonded atoms may be printed a cell apart.", "the path's start": "O61 11.06 5.59 14.82; O71 8.77 6.79 16.11; O82 11.56 8.13 15.59; Al88 10.37 6.96 15.71; Al89 7.72 5.74 15.15; H100 8.69 7.59 18.63; O101 10.14 7.06 19.11; C102 10.53 8.04 19.78; C103 11.89 8.00 20.42; C104 9.73 9.21 19.95; C105 8.48 9.29 19.37; C106 7.60 10.48 19.48; O107 7.98 8.30 18.66; H108 11.84 8.33 21.46; H109 12.56 8.69 19.90; H110 12.30 7.00 20.36; H111 10.10 10.05 20.52; H112 7.42 10.88 18.48; H113 8.03 11.25 20.11; H114 6.63 10.18 19.88", "the path's end": "O61 11.01 5.61 14.89; O71 8.75 6.68 16.12; O82 11.30 8.19 14.86; Al88 10.54 7.05 15.97; Al89 7.64 5.63 15.04; H100 8.35 7.44 16.56; O101 11.78 6.50 17.20; C102 12.52 7.29 17.90; C103 13.76 6.68 18.46; C104 12.20 8.63 18.14; C105 10.95 9.17 17.79; C106 10.57 10.56 18.17; O107 10.07 8.50 17.15; H108 14.32 7.37 19.09; H109 14.38 6.34 17.63; H110 13.49 5.79 19.04; H111 12.89 9.24 18.70; H112 10.28 11.10 17.27; H113 11.38 11.09 18.68; H114 9.69 10.53 18.81"}, "run_times": ["search for a molecule's low forms with the learned potential OrbMol-v2 (15 atoms): 105 s on 8 vCPUs (AMD EPYC).", "search for the step's paths with the learned potential PET-MAD and D3(BJ) (114 atoms): 3,250 s on 16 vCPUs (AMD EPYC).", "r²SCAN+rVV10 relaxation, with the learned potential PET-MAD choosing the steps, 7 runs (99 to 114 atoms): 41 to 155 s each on 16 vCPUs (AMD EPYC, Intel Xeon).", "r²SCAN+rVV10 single point, with a search for lower electronic states, 9 runs (99 to 114 atoms): 37 to 98 s each on 16 vCPUs (AMD EPYC, Intel Xeon).", "r²SCAN+rVV10 relaxation of a molecule in the DFT code, with the learned potential PET-MAD choosing the steps (15 atoms): 26 s on 8 vCPUs (AMD EPYC).", "r²SCAN+rVV10 single point of a molecule in the DFT code, with a search for lower electronic states, 2 runs (15 atoms): 35 to 48 s each on 8 vCPUs (AMD EPYC).", "r²SCAN+rVV10 search for saddles and their ends in the DFT code, with the learned potential PET-MAD choosing the steps (114 atoms): 173 s on 16 vCPUs (AMD EPYC).", "rev-vdW-DF2 single point of a molecule in the DFT code, with a search for lower electronic states, 2 runs (15 atoms): 24 to 30 s each on 8 vCPUs (AMD EPYC).", "RPBE single point of a molecule in the DFT code, with a search for lower electronic states, 2 runs (15 atoms): 13 to 18 s each on 8 vCPUs (AMD EPYC).", "HSE06-D3(BJ) single point of a molecule in the DFT code, with a search for lower electronic states (15 atoms): 35 s on 8 vCPUs (AMD EPYC).", "ωB97M-V single point of a molecule in the DFT code, with a search for lower electronic states (15 atoms): 82 s on 8 vCPUs (AMD EPYC).", "rev-vdW-DF2 single point, with a search for lower electronic states, 3 runs (99 to 114 atoms): 41 to 89 s each on 16 vCPUs (AMD EPYC, Intel Xeon).", "RPBE single point, with a search for lower electronic states, 3 runs (99 to 114 atoms): 19 to 36 s each on 16 vCPUs (AMD EPYC).", "HSE06-D3(BJ) single point, with a search for lower electronic states, 3 runs (99 to 114 atoms): 12 to 18 s each on one H200.", "ωB97M-V single point, with a search for lower electronic states, 3 runs (99 to 114 atoms): 17 to 25 s each on one H200.", "rev-vdW-DF2 single points on 2 structures in the DFT code, with a search for lower electronic states (114 atoms): 68 s on 16 vCPUs (AMD EPYC).", "RPBE single points on 2 structures in the DFT code, with a search for lower electronic states (114 atoms): 39 s on 16 vCPUs (AMD EPYC).", "HSE06-D3(BJ) single points on 2 structures in the DFT code, with a search for lower electronic states (114 atoms): 23 s on one H200.", "ωB97M-V single points on 2 structures in the DFT code, with a search for lower electronic states (114 atoms): 42 s on one H200.", "r²SCAN+rVV10 force constants by finite differences in the DFT code, 3 runs (99 to 114 atoms): 350 to 650 s each on 16 vCPUs (AMD EPYC).", "r²SCAN+rVV10 force constants by finite differences in the DFT code (15 atoms): 379 s on 8 vCPUs (AMD EPYC).", "search for low forms with the learned potential PET-MAD and D3(BJ), 4 runs (101 to 114 atoms): 1,622 to 3,264 s each on 16 vCPUs (AMD EPYC).", "search for low forms with the learned potential PET-MAD and D3(BJ), 2 runs (99 atoms): 2,168 to 2,262 s each on 32 vCPUs (AMD EPYC).", "r²SCAN+rVV10 relaxation of a molecule in the DFT code, with the learned potential OrbMol-v2 choosing the steps (15 atoms): 28 s on 16 vCPUs (AMD EPYC).", "HSE06-D3(BJ) single point of a molecule in the DFT code, with a search for lower electronic states (15 atoms): 13 s on one H200.", "ωB97M-V single point of a molecule in the DFT code, with a search for lower electronic states (15 atoms): 21 s on one H200."]}